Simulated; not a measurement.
{"formula": "NbCoB", "space_group": "P-62m", "property": "magnetic ground state among collinear orders", "method": {"name": "r²SCAN", "program": "dft", "known_error": "On metals of V to Ni other than oxides and halides in our tests, it told rightly whether a magnet has a net moment or is an antiferromagnet in 82 of 96, made strong magnets' net moments 14% too large on average, and gave moments to 13 of 22 that have no magnetic order. Its competing phases and elements may have used any of our builds. Put on one zero, their energies agreed within 0.13 meV per atom in nine of ten, but about one magnetic run in fifty ended in another state."}, "notes": ["The moments are spins alone, and a site's is that within a sphere whose radius is about 0.4 of its atom's shortest bond.", "r²SCAN puts the magnetic metals Cr, Fe and Co too low in energy beside many of their compounds, so one that has been made can seem unstable, most of all where that element is among its competing phases.", "Plain r²SCAN's moments in the antiferromagnetic metals that we tested were about right where the measured ones are large, but 1 to 2 μB too high where those are about 2 μB or less. Plain r²SCAN also gives moments, small or large, to many metals that have no magnetic order."], "caution": "Some of these results are doubtful; see the notes after them.", "structure": {"cell": {"a": 5.972, "c": 3.204}, "sites": [["Nb", "3f", 0.4106, 0, 0], ["Co", "3g", 0.7566, 0, 0.5], ["B", "1a", 0, 0, 0], ["B", "2d", "1/3", "2/3", 0.5]], "relaxed_in": "r²SCAN", "starting_structure": "a guess, made by putting other elements into another crystal's structure, and relaxing or resizing it with learned potentials"}, "values": {"magnetic_order": "antiferromagnetic", "kind_of_order_is_decided_in_this_method": true, "net_moment_μB_per_formula_unit": 0.0, "site_moments_μB": {"Co": [1.21, -1.21]}, "list_of_orders": [{"order": "the ground state's order (spins opposed in none of the Co–Co pairs at 2.55 Å, all at 3.15 Å and half at 4.04 Å)", "energy_meV_per_magnetic_atom": -11.6}, {"order": "parallel spins", "energy_meV_per_magnetic_atom": 0}, {"order": "spins opposed in none of the Co–Co pairs at 2.55 Å, none at 3.15 Å and 1/3 at 4.04 Å", "energy_meV_per_magnetic_atom": 12.8}, {"order": "spins opposed in none of the Co–Co pairs at 2.55 Å, all at 3.15 Å and 5/6 at 4.04 Å", "energy_meV_per_magnetic_atom": 12.9}]}, "ground_state": {"method": "r²SCAN", "program": "dft", "energy_above_hull_meV_per_atom": 9}, "notes_on_the_results": {"notes": ["By their coarse meshes of k-points, the list's energies can be several meV off.", "Spins are parallel out to 2.52 Å, and opposed in all of the Co–Co pairs at 3.20 Å and in none at 4.00 Å. The spins form alternating (001) layers, 3.2 Å apart.", "This is the lowest state found from ten collinear starts. The list's distances and energies, per Co, are from rougher runs with fewer k-points, on the structure relaxed from parallel spins. With the two compared states relaxed and with the full k-points, this state lies 25 meV per Co below parallel spins. The list leaves out further states, from +69 up.", "This order ends lower than in the list, after a relaxation that strains the crystal by up to 1.8%."]}}